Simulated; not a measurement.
{"formula": "LaAgO3", "space_group": "Pbcm", "property": "band gap", "method": {"name": "HSE06, without phonons or spin–orbit coupling, but for the values that name the coupling", "program": "dft", "known_error": "In our one test on a compound with trivalent Cu, Ag or Au, the mixed-valent AgO, HSE06's gap was a few tenths of an eV narrower than the measured one, though it often overstates other metals' gaps between d levels."}, "notes": ["If this gap lies between the filled and the empty d levels of Ag, excitations within that shell can absorb light far below it.", "HSE06's band edges were sought on its k-mesh, at points where the ground state's bands lie at or near their edges, and where its own levels pointed to a narrower gap. So a place that symmetry doesn't fix is usually taken from those bands, and is only rough.", "Coordinates of k are in the reciprocal axes of the conventional cell."], "caution": "The crystal's structure or ground state is in some doubt; see the notes after the results.", "values": {"band_gap_eV": 2.74, "gap_type": "direct", "valence_top_at": "near k = (0, 0, 0.32)", "conduction_bottom_at": "near k = (0, 0, 0.32)", "least_direct_gap_eV": 2.74, "band_gap_with_spin_orbit_eV": 2.73}, "structure": {"cell": {"a": 4.018, "b": 13.094, "c": 5.7}, "sites": [["Ag", "4d", 0.0773, 0.1721, 0.25], ["La", "4d", 0.2623, 0.9182, 0.25], ["O", "4c", 0.8305, 0.25, 0], ["O", "8e", 0.255, 0.0796, 0.0068]], "relaxed_in": "r²SCAN", "starting_structure": "a calculated one from the Open Quantum Materials Database"}, "ground_state": {"method": "r²SCAN", "program": "dft", "energy_above_hull_meV_per_atom": 0, "band_gap_eV": 1.55, "magnetic_order": "none"}, "notes_on_the_results": {"notes": ["The gap with spin–orbit coupling is HSE06's, less the 0.01 eV that the coupling takes from the gap in r²SCAN on this structure.", "In hindsight, the test on AgO probably shows no error of HSE06's.", "The remaining notes are on the crystal's structure and ground state.", "Learned potentials relaxed some other structures of this formula and put them higher, and DFT didn't calculate them, so one may still be lower."]}, "run_times": {"this_property": ["HSE06 single point with band energies (20 atoms, 32 k-points, bands at 6 k-points): 34 s on 16 vCPUs (AMD EPYC).", "r²SCAN+SOC single point with band energies (20 atoms, 32 k-points, with a search for the band edges over many further k-points): 22 s on 16 vCPUs (AMD EPYC).", "Together these used 15 vCPU-minutes.", "Of these, the runs added for a study of the band edges with spin–orbit coupling (methods run: r²SCAN+SOC) used 5.9 vCPU-minutes.", "A calculation may also rest on runs that weren't added for it."]}}